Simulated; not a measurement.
{"molecule": "iPrCpH", "what": "The cross section and rate for the ionisation of 1-isopropylcyclopentadiene by electrons, with its polarisability, in the gas", "formula": "C8H12", "smiles": "CC(C)C1=CC=CC1", "about": "Each species is calculated as one molecule in vacuum, in its lowest form found. Molecules are chosen to fill series, and some have never been made.", "method": {"structure": "The lowest form found of the neutral, a singlet, from starts that the learned potential OrbMol-v2 proposed. It was relaxed in ωB97X-D3(BJ), in PySCF.", "cross_section": "The binary-encounter-Bethe (BEB) model of Kim and Rudd (Phys. Rev. A 50, 3954), a formula with no fitted constant, on the binding and kinetic energies of Hartree–Fock orbitals from PySCF 2.15.1. Those are in def2-TZVP. The level with the largest share (100%) of the orbital that ωB97X-D3(BJ)'s ion lacks is moved to ωB97M-V's vertical ionisation energy, as is any that lies above that, and the others keep Hartree–Fock's energies, which are often too deep. The rates depend strongly on those levels, so they're rougher than the peak. It's the total over all the ions that a collision gives, but leaves out excitation followed by autoionisation. Orbitals of like energies are listed together.", "on_G₀W₀'s_levels": "The same sum, on ωB97X-D3(BJ)'s orbitals in that basis, with their binding energies from PySCF's G₀W₀ (density-fitted, by analytic continuation), and with no level moved. Each estimates a band of the photoelectron spectrum, without spin–orbit coupling, though beyond about 20 eV a real band often breaks up into satellites. Levels that DFT puts deeper than 40 eV only keep DFT's energies, and are marked so. A level's make-up is Löwdin's, in the free atoms' orbitals.", "dipole_and_polarisability": "ωB97M-V without its VV10 term, in PySCF, with all electrons in x2c-TZVPPall and diffuse functions. The polarisability is the electronic part alone, from the dipole in small static fields."}, "checks_against_measurements": ["On 13 measured peak cross sections of main-group molecules (etchants, CO2 and halides of Si, Ga, Ge and Sn), BEB on Hartree–Fock's levels is off by a mean of 1.54 Å² (20.6%), and it misses the limits that were set beforehand (20% in values, 50% in their differences, and 85% of those with the right sign). Its mean signed error is -9.8%, and its largest is 3.71 Å². Its differences between related molecules are 38% off, and 10 of the 11 that are clearly not zero have the right sign. On those 13, BEB on G₀W₀'s levels is off by 22.7%, and misses the limits too. On 7 more (alcohols, oxides of nitrogen and C2H2), which are too few to judge, the two are off by 12.5% and 20.6%, or 16.1% and 19.5% with a rough value for SiMe4.", "The rates, and the cross sections away from the peak, aren't checked.", "On 240 measured photoelectron bands up to 20 eV, of 50 small closed-shell molecules with no metal (matched in order), G₀W₀ is off by a mean of 0.24 eV (1.6%) and at most 1.0 eV, which passes the limit of 3% that was set beforehand. On 58 measured first bands of closed shells, many with heavy atoms, G₀W₀ is off by a mean of 0.15 eV (1.3%) and at most 0.5 eV, which passes the limit of 3% that was set beforehand. Radicals' aren't checked.", "On 16 measured polarisabilities (of hydrides, halides, three metallocenes and OsO4), ωB97M-V is off by a mean of 0.31 Å³ (3.6%), which passes the limit of 6% that was set beforehand, as do its trends. Its mean signed error is -2.2%, and its largest is 0.93 Å³. Its differences between related molecules are 11% off, and 23 of the 23 that are clearly not zero have the right sign."], "vertical_ionisation_energy_eV": {"ωB97M-V": 7.99, "PBE0-D3(BJ)": 7.88, "r²SCAN-D4": 7.81, "B2GP-PLYP-D3(BJ)": 8.05, "CCSD(T)": 8.26}, "Hartree–Fock_orbitals_[binding_eV,kinetic_eV,electrons]": [[8.1, 30.3, 2, "moved to the ionisation energy"], [11.1, 26.8, 2], [12.5, 37.3, 2], [12.8, 34.3, 2], [13.1, 32.2, 2], [13.5, 34.9, 2], [14.2, 33.0, 4], [14.6, 30.1, 2], [15.2, 29.3, 2], [15.8, 29.5, 2], [16.1, 25.4, 2], [16.7, 26.3, 2], [18.2, 28.5, 2], [19.1, 31.8, 2], [20.1, 35.0, 2], [22.2, 36.2, 2], [25.1, 36.1, 2], [25.8, 39.8, 4], [29.1, 36.1, 2], [31.3, 37.7, 2], [305.4, 435.9, 16]], "BEB_cross_section_Å²": {"8 eV": 0.003, "10 eV": 0.48, "12 eV": 1.03, "15 eV": 2.58, "20 eV": 6.51, "30 eV": 12.6, "50 eV": 17.8, "70 eV": 18.9, "100 eV": 18.4, "200 eV": 14.6, "500 eV": 8.51, "1000 eV": 5.15}, "its_peak": {"eV": 74, "Å²": 18.9}, "BEB_rate_coefficient_for_Maxwellian_electrons_m³_per_s": {"kT = 2 eV": {"value": 6.3e-16, "with_the_methods'_highest_and_lowest_ionisation_energies": [5.5e-16, 6.9e-16]}, "kT = 3 eV": {"value": 4.2e-15, "with_the_methods'_highest_and_lowest_ionisation_energies": [3.9e-15, 4.4e-15]}, "kT = 5 eV": {"value": 2.5e-14, "with_the_methods'_highest_and_lowest_ionisation_energies": [2.4e-14, 2.6e-14]}, "kT = 10 eV": {"value": 1.3e-13, "with_the_methods'_highest_and_lowest_ionisation_energies": [1.3e-13, 1.3e-13]}}, "on_G₀W₀'s_levels": {"G₀W₀_levels_[binding_eV,kinetic_eV,electrons,make-up]": [[8.2, 32.5, 2, "96% C 2p"], [10.7, 28.4, 2, "85% C 2p"], [11.6, 38.0, 2, "82% C 2p"], [11.9, 35.4, 2, "67% C 2p, 30% H 1s"], [12.4, 34.2, 4, "70% C 2p, 27% H 1s"], [13.1, 34.6, 4, "71% C 2p, 26% H 1s"], [13.7, 29.2, 2, "63% C 2p, 34% H 1s"], [14.2, 30.0, 2, "71% C 2p, 25% H 1s"], [14.6, 31.1, 2, "67% C 2p, 26% H 1s"], [14.9, 25.4, 2, "68% C 2p, 27% H 1s"], [15.5, 27.1, 2, "71% C 2p, 22% H 1s"], [16.6, 29.7, 2, "67% C 2p, 21% H 1s"], [17.3, 31.2, 2, "54% C 2p, 27% H 1s"], [18.0, 35.6, 2, "49% C 2p, 24% C 2s"], [19.7, 37.0, 2, "37% C 2p, 34% C 2s"], [22.3, 37.6, 4, "50% C 2s, 26% H 1s"], [22.3, 42.7, 2, "54% C 2s, 30% C 2p"], [25.1, 36.8, 2, "60% C 2s, 21% C 2p"], [26.5, 38.2, 2, "70% C 2s"], [279.4, 435.5, 16, "99% C 1s", "DFT's"]], "BEB_cross_section_Å²": {"10 eV": 0.389, "12 eV": 0.999, "15 eV": 3.16, "20 eV": 7.85, "30 eV": 14.7, "50 eV": 20.2, "70 eV": 21.2, "100 eV": 20.5, "200 eV": 16.1, "500 eV": 9.33, "1000 eV": 5.63}, "its_peak": {"eV": 72, "Å²": 21.2}, "BEB_rate_coefficient_for_Maxwellian_electrons_m³_per_s": {"kT = 2 eV": 6.5e-16, "kT = 3 eV": 4.7e-15, "kT = 5 eV": 2.9e-14, "kT = 10 eV": 1.5e-13}, "agreement": "Its first level, at 8.19 eV, is 3% above ωB97M-V's vertical ionisation energy. Its peak is 12% above that on Hartree–Fock's levels, and its rate at kT = 3 eV is 12% above theirs."}, "in_ωB97M-V": {"dipole_moment_D": 0.73, "mean_polarisability_Å³": 14.2}, "atoms_in_ωB97X-D3(BJ)_Å": "C 0.000 0.000 0.000; C 0.495 -1.440 -0.147; C -0.183 -2.358 0.882; C 1.998 -1.543 -0.065; C 2.900 -0.572 0.206; C 4.262 -1.136 0.167; C 4.192 -2.448 -0.131; C 2.747 -2.835 -0.301; H 0.453 0.660 -0.756; H 0.251 0.400 0.996; H -1.094 0.049 -0.115; H 0.201 -1.798 -1.152; H 0.099 -2.062 1.906; H -1.280 -2.296 0.798; H 0.104 -3.412 0.742; H 2.675 0.475 0.417; H 5.175 -0.564 0.353; H 5.028 -3.142 -0.231; H 2.451 -3.618 0.419; H 2.540 -3.244 -1.307", "run_times": ["ωB97X-D3(BJ) relaxations of a neutral species, with its vibrations, and its single points in four functionals and with spin–orbit coupling, and its ions at that structure, its Hartree–Fock orbitals and its dipole in small fields, in PySCF (20 atoms): 688 s on 8 vCPUs (AMD EPYC).", "ωB97X-D3(BJ) single points of a neutral and its cation, with the neutral's Hartree–Fock orbitals and G0W0 levels, in PySCF (20 atoms): 116 s on 8 vCPUs (AMD EPYC)."]}